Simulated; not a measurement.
{"step": "Mo(N(CH3)2)4* → Mo(N(CH3)2)3* + N(CH3)2*", "face": "Mo(321)", "about": "Part of a network of reactions for the thermal atomic layer deposition of Mo on itself. The slab was cut from the crystal at rev-vdW-DF2's lattice (a = 3.149 Å), and is 8.2 Å thick, with its lowest 45% of atoms held. It has narrow (110) terraces, between close-packed steps. In rev-vdW-DF2's tests of this slab with Cl, CO and an adatom, a finer k-mesh than the energies' moved an energy of adsorption by up to 0.02 eV (0.9%), a wider cell (where the site was the same) by 0.010 eV (0.5%), and more held layers by 0.007 eV (0.4%), where the percentages are of those energies' mean size.", "method": "Plane-wave PAW DFT in our DFT code. rev-vdW-DF2 made the structures and vibrations, from starts that learned potentials proposed, and r²SCAN+rVV10, optB88-vdW and RPBE are single points on those structures. optB88-vdW is close kin to rev-vdW-DF2, so their agreement shows little, and RPBE has no dispersion, so it binds large fragments too weakly. A star marks what is adsorbed. Each fragment is alone in its cell on a clean face, where a film that grows is crowded and rough. Energies are electronic, with no zero-point energy unless they say so. The slab is Mo99, with its lowest 45 atoms held, in a cell of 1.67 nm² by 27.5 Å, with a dipole correction. Its k-mesh is 2×2 shifted for structures and 2×2 shifted for energies, which are extrapolated from a Gaussian smearing of 0.2 eV. Each energy had a search for lower electronic states. rev-vdW-DF2's also tested for a magnet, and the other methods have spin only where it found one. Wavenumbers are with the slab held still, so by the reduced mass the stretch of a bond to one of its atoms is too low, by up to about half where that atom is much the lighter. Reactants and products are each at their lowest found, and apart, from runs that aren't among those timed here. For a metal complex that any cycle doses, a whole silane, H2, O2, O3 and N2O, that is only among the forms in which it lands from the gas. Free molecules and solids were relaxed in rev-vdW-DF2 too, in cells and meshes of their own, and each method has one cutoff for them and the slab. Atoms count as bonded within 1.22 times the sum of their covalent radii plus 0.1 Å, and hollows of different stacking aren't told apart.", "search": "The learned potential PET-MAD began 18 scans and 40 guesses with the bonds half made, and refined the lowest, which it also tried at 24 other places. Another learned potential climbed from 32 copies of the lowest tops. DFT tried 3 of the lowest paths, and a lower one may exist. Moves between sites and conformers are taken to be faster than the step. One calculator jumped between all these structures, which is the likely cause of any warning on its trajectory's energy.", "known_errors": ["Against 15 barriers of small molecules on Ru, Rh, Ir and NiAl, derived from measurements (three are those of functionals that match molecular beams, one of them RPBE), the mean absolute error was 0.41 eV (46% of the mean size) in rev-vdW-DF2, 0.50 (55%) in r²SCAN+rVV10, 0.35 (39%) in optB88-vdW and 0.16 (18%) in RPBE. On average rev-vdW-DF2 put the 7 from the gas 0.56 eV (77%) too low, the 5 splittings on the surface 0.29 eV (31%) too low and the 3 recombinations 0.28 eV (22%) too high. In rev-vdW-DF2, 29 differences between them of over 0.2 eV (0.87 on average) were 58% off, and 86% had the right sign. So rev-vdW-DF2 missed our pass mark (0.2 eV and 25%, with differences under 50% off and 85% right in sign). RPBE met it. Trends between faces are barely tested. No measured case had a halogen, a precursor or a large ligand, or was on Mo or a silicide.", "In all 26 whole reactions that were checked against tabulated enthalpies (of metal halides, carbonyls and RuO₄), all four methods put the way from the gaseous precursor to the film too far uphill, by a mean 1.6 to 1.9 eV a molecule (47% to 57% of the mean size). Their spread doesn't show this error, and how it's shared among the steps is unknown.", "A random 162 steps were searched again on PET-MAD alone, about three times as hard and from another seed. In rev-vdW-DF2 its top was over 0.1 eV lower (about 14% of a typical barrier) in 24, and that much higher in 11. Only 10 of the lower ones were converged saddles that lead to the products, and those were at most 0.5 eV lower.", "As a test of the program alone, VASP made r²SCAN+rVV10 single points on the same structures for 1099 steps of smaller fragments without spin. Its barriers differed from our DFT code's by a mean 0.004 eV (0.6% of their mean size), and by at most 0.03."], "outcome": "On the lowest proposed path DFT found no saddle, and its start relaxed straight to the products. The top is no stationary point: DFT relaxed it with its reacting coordinates held where PET-MAD's path was highest, and with springs on any other bond within the adsorbate that was about to part.", "top_above_the_reactants_eV": {"r²SCAN+rVV10": 0.04, "optB88-vdW": 0.1, "RPBE": 0.15}, "top_above_the_free_molecule_eV": {"r²SCAN+rVV10": -4.76, "optB88-vdW": -4.16, "RPBE": -0.8, "signs": "agree"}, "reaction_energy_eV": {"rev-vdW-DF2": -2.25, "r²SCAN+rVV10": -2.41, "optB88-vdW": -2.2, "RPBE": -2.38, "range": "0.21 eV, 9% of their mean size (0.21 eV without RPBE)", "signs": "agree"}, "rates": {"about": "By transition-state theory, at kT/h over the highest in free energy of the top and the two sides, with no tunnelling, diffusion or count of equivalent paths. Where two fragments meet, a constant is per site, and is to be multiplied by both coverages. The adsorbate's atoms vibrate harmonically on a rigid slab, with imaginary modes and those under 50 cm⁻¹ raised to that, which understates the entropy of what is loosely bound.", "°C": [200, 300, 400], "forward": {"rev-vdW-DF2_zero_point_change_to_the_top_eV": -0.02, "rev-vdW-DF2_prefactor_over_the_top_at_300_°C_per_s": "3.3e+12", "log10_rate_constant_per_s": {"rev-vdW-DF2": [11.8, 12.0, 12.0], "r²SCAN+rVV10": [12.2, 12.3, 12.3], "optB88-vdW": [11.6, 11.8, 11.9], "RPBE": [11.1, 11.4, 11.5], "range": [1.1, 0.9, 0.8], "range_without_RPBE": [0.6, 0.5, 0.4]}}, "backward": {"rev-vdW-DF2_zero_point_change_to_the_top_eV": -0.01, "rev-vdW-DF2_prefactor_over_the_top_at_300_°C_per_s": "1.2e+12", "log10_rate_constant_per_s": {"rev-vdW-DF2": [-12.6, -8.3, -5.3], "r²SCAN+rVV10": [-13.9, -9.4, -6.2], "optB88-vdW": [-12.2, -8.0, -5.1], "RPBE": [-14.7, -10.1, -6.8], "range": [2.5, 2.1, 1.7], "range_without_RPBE": [1.7, 1.4, 1.1]}}, "from_the_gas": {"about": "Of an ideal gas that is trapped at every collision, and then either leaves or takes this step, on 15 sites a nm².", "collisions_per_site_and_s_at_10_Pa": [4900.0, 4400.0, 4100.0], "log10_chance_per_collision": {"rev-vdW-DF2": [0.0, 0.0, 0.0], "r²SCAN+rVV10": [0.0, 0.0, 0.0], "optB88-vdW": [0.0, 0.0, 0.0], "RPBE": [-1.1, -2.5, -3.5], "range": [1.1, 2.5, 3.5], "range_without_RPBE": [0.0, 0.0, 0.0]}}}, "in_rev-vdW-DF2": {"apart": {"Mo(N(CH3)2)4*": "Mo to 4 Mo; N to 1 Mo (×3); C to 1 Mo (×2)", "Mo(N(CH3)2)3*": "Mo to 6 Mo; N to 1 Mo (×3); C to 1 Mo", "N(CH3)2*": "N to 2 Mo"}, "along_the_path": {"top": {"eV_against_the_top_on_the_structures_mesh": 0.0, "parting_Mo1–N15_Å": 2.69, "bonded": "Mo to 6 Mo; N to 1 Mo (×3); C to 1 Mo; H to 1 Mo"}, "after": {"eV_against_the_top_on_the_structures_mesh": -1.62, "parting_Mo1–N15_Å": 4.34, "bonded": "Mo to 6 Mo; N to 1 Mo (×2); N to 2 Mo"}}, "at_the_top": {"bonds_to_the_slab_Å": {"Mo1–Mo(s)": [2.59, 2.87, 2.95, 3.02, 3.29, 3.42], "N6–Mo(s)": [2.11], "C7–Mo(s)": [2.54], "H10–Mo(s)": [2.17], "N15–Mo(s)": [2.06], "N24–Mo(s)": [2.17]}, "own_bonds_Å": {"Mo1–N6": 2.51, "C2–N6": 1.47, "N6–C7": 1.45, "C11–N15": 1.47, "N15–C16": 1.45, "C16–H19": 1.14, "Mo1–N24": 2.22, "C20–N24": 1.47, "N24–C25": 1.46, "Mo1–N33": 2.05, "C29–N33": 1.45, "N33–C34": 1.45}, "bader_charge_e": -1.02, "bader_charges_e": {"Mo1": 0.99, "C2": 0.31, "N6": -1.07, "C7": 0.25, "C11": 0.3, "N15": -1.07, "C16": 0.3, "C20": 0.28, "N24": -1.08, "C25": 0.26, "C29": 0.35, "N33": -1.03, "C34": 0.34}, "work_function_eV": {"clean": 4.46, "with_it": 3.62}, "d_band_centre_of_the_bonded_atoms_when_clean_eV": -0.19, "largest_move_of_a_slab_atom_Å": 0.2, "wavenumbers_cm-1": "118i 29i 59 70 84 102 113 129 136 152 161 173 181 191 205 212 226 232 243 256 268 277 281 284 293 310 320 331 350 359 374 385 415 471 486 499 514 519 522 885 890 898 925 990 996 1003 1024 1039 1042 1050 1053 1077 1084 1089 1094 1094 1101 1113 1138 1160 1167 1187 1203 1315 1328 1333 1360 1371 1374 1385 1389 1391 1395 1404 1414 1417 1419 1424 1429 1432 1438 1442 1445 1450 1454 1472 1493 2471 2565 2671 2715 2758 2784 2827 2835 2846 2856 2859 2870 2890 2896 2909 2910 2913 2949 2970 2976 2983 2993 3058 3129", "structure_Å": "Mo1 0.00 0.00 1.29; C2 2.38 -1.87 3.16; H3 2.40 -1.47 4.19; H4 1.57 -2.59 3.09; H5 3.33 -2.40 2.98; N6 2.22 -0.78 2.18; C7 3.37 0.07 2.34; H8 3.47 0.51 3.35; H9 4.34 -0.51 2.21; H10 3.35 0.95 1.65; C11 -0.84 -3.03 2.93; H12 -1.56 -3.81 3.23; H13 -0.62 -2.38 3.79; H14 0.08 -3.54 2.62; N15 -1.39 -2.24 1.81; C16 -2.83 -2.10 2.01; H17 -3.08 -1.91 3.06; H18 -3.25 -1.31 1.37; H19 -3.40 -3.05 1.78; C20 -0.61 2.85 2.38; H21 -0.63 3.94 2.14; H22 -1.63 2.45 2.22; H23 -0.36 2.76 3.45; N24 0.37 2.18 1.52; C25 1.66 2.78 1.83; H26 1.59 3.89 1.80; H27 2.44 2.44 1.12; H28 2.02 2.52 2.85; C29 0.32 0.39 4.38; H30 1.36 0.45 4.07; H31 0.24 -0.42 5.15; H32 0.06 1.33 4.91; N33 -0.56 0.15 3.26; C34 -1.94 0.34 3.67; H35 -2.07 1.30 4.20; H36 -2.62 0.34 2.81; H37 -2.27 -0.45 4.38; Mo(s) 1.76 0.70 -1.40; Mo(s) -0.60 -0.65 -1.44; Mo(s) -2.60 1.00 -0.69; Mo(s) -0.24 2.28 -0.56; Mo(s) -0.43 -2.73 0.06; Mo(s) 1.90 -1.35 0.17; Mo(s) 4.44 -0.01 0.04"}}, "notes": ["Whatever has over nine atoms other than H is in a wider cell than the rest. Each energy is taken against its own cell's clean slab.", "Another path has a saddle in rev-vdW-DF2, at +0.18 eV from this top."], "run_times": ["a search for a fragment's poses with the learned potential PET-MAD (136 atoms): 3,778 s on 16 vCPUs (Intel Xeon).", "a search for a step's saddles with the learned potential PET-MAD (136 atoms): 1,074 s on 16 vCPUs (AMD EPYC).", "rev-vdW-DF2 search for a saddle and its ends in our DFT code, with the learned potential PET-MAD choosing the steps, 2 runs (136 atoms): 3,342 to 8,892 s each on 16 vCPUs (Intel Xeon).", "rev-vdW-DF2 relaxation of a slab in our DFT code (99 atoms): 82 s on 16 vCPUs (AMD EPYC).", "rev-vdW-DF2 single point on a slab in our DFT code, with a search for lower electronic states, 3 runs (99 to 136 atoms): 55 to 1,036 s each on 16 vCPUs (AMD EPYC, Intel Xeon).", "r²SCAN+rVV10 single point on a slab in our DFT code, with a search for lower electronic states, 2 runs (99 to 136 atoms): 239 to 458 s each on 16 vCPUs (AMD EPYC).", "optB88-vdW single point on a slab in our DFT code, with a search for lower electronic states, 2 runs (99 to 136 atoms): 105 to 238 s each on 16 vCPUs (AMD EPYC, Intel Xeon).", "RPBE single point on a slab in our DFT code, with a search for lower electronic states, 2 runs (99 to 136 atoms): 40 to 64 s each on 16 vCPUs (AMD EPYC).", "searches for saddles and their ends with a learned potential, and not DFT (136 atoms): 51 s on one shared H100.", "rev-vdW-DF2 force constants of an adsorbate by finite differences in our DFT code, 7 runs (136 atoms): 1,220 to 4,447 s each on 16 vCPUs (AMD EPYC, Intel Xeon)."]}